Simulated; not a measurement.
{"formula": "Hf2FeCoIr2Al2", "space_group": "P-4m2", "property": "altermagnetism and spin splitting", "method": {"name": "r²SCAN", "program": "dft", "known_error": "Its classing of a given order agreed with a second analysis for all 137 antiferromagnets in our tests, so it is as sure as the calculated order and structure."}, "notes": ["In the calculated order, spins are opposed in all of the Co–Co pairs at 4.36 Å and in none at 6.17 Å. The real crystal's pattern can be another.", "The values leave out spin–orbit coupling.", "The remaining notes are on the crystal's structure and ground state.", "r²SCAN puts the magnetic metals Cr, Fe and Co too low in energy beside many of their compounds, so one that has been made can seem unstable, most of all where that element is among its competing phases.", "r²SCAN can give a metal moments that are too large, or that the real one lacks, and can choose the wrong order."], "values": {"is_altermagnet": false, "largest_spin_moment_within_a_sphere_μB": 1.41}, "structure": {"cell": {"a": 4.361, "c": 6.171}, "sites": [["Hf", "2g", 0, 0.5, 0.2498], ["Fe", "1a", 0, 0, 0], ["Co", "1c", 0.5, 0.5, 0.5], ["Ir", "1b", 0.5, 0.5, 0], ["Ir", "1d", 0, 0, 0.5], ["Al", "2g", 0, 0.5, 0.7498]], "relaxed_in": "r²SCAN", "starting_structure": "a calculated one from the Open Quantum Materials Database"}, "ground_state": {"method": "r²SCAN", "program": "dft", "energy_above_hull_meV_per_atom": 30, "magnetic_order": "antiferromagnetic"}, "notes_on_the_results": {"notes": ["It isn't an altermagnet, since a translation takes one spin's atoms to the other's, which makes the two spins' bands the same at every k-point. None of the orders that were searched is one."]}}